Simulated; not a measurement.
{"formula": "RbPbF3", "space_group": "Pm-3m", "property": "elastic stiffness", "method": {"name": "r²SCAN, from the stresses under strains of about 1% with the atoms relaxed, at 0 K", "program": "dft", "known_error": "In our tests of r²SCAN on semiconductors and insulators without moments, the bulk modulus was typically 6% from the measured one (167 crystals), and the shear modulus 4%, mostly too high (57)."}, "notes": ["The constants are the independent ones, in Voigt's notation.", "The first three moduli are a polycrystal's, as Hill's means of Reuss's and Voigt's bounds, and they give the sound speeds and the Debye temperature. The hydrostatic bulk modulus is a single crystal's, in the limit of zero pressure. The minimum conductivity is Cahill's estimate of what vibrations alone would carry in the same solid fully disordered, at high temperature, and isn't the crystal's.", "An elastically stable crystal can still have unstable vibrations.", "The values leave out spin–orbit coupling.", "The remaining notes are on the crystal's structure and ground state.", "A real form can lie above another if it is made at high pressure or temperature. DFT can also misrank two forms, as r²SCAN puts rutile above anatase, and hcp Co above bcc.", "Without spin–orbit coupling, the gap in r²SCAN of a halide of Tl or Pb is typically about 10% too narrow.", "With spin–orbit coupling a gap in r²SCAN is usually too narrow, so it needn't be nearer the real one than the gap without."], "caution": "Some of these results are doubtful; see the notes after them.", "values": {"bulk_modulus_GPa": 45.3, "shear_modulus_GPa": 15.9, "young_modulus_GPa": 42.7, "poisson_ratio": 0.34, "elastically_stable": true, "elastic_constants_GPa": {"C11": 99.3, "C12": 18.3, "C44": 7.5}, "density_g_per_cm3": 5.26, "hydrostatic_bulk_modulus_GPa": 45.3, "bulk_modulus_bounds_GPa": [45.3, 45.3], "shear_modulus_bounds_GPa": [11.1, 20.7], "universal_anisotropy_index": 4.3, "bulk_over_shear_modulus": 2.85, "young_moduli_along_x_y_z_GPa": [93.6, 93.6, 93.6], "linear_compressibilities_along_x_y_z_per_TPa": [7.36, 7.36, 7.36], "longitudinal_sound_speed_km_per_s": 3.56, "transverse_sound_speed_km_per_s": 1.74, "mean_sound_speed_km_per_s": 1.95, "debye_temperature_K": 207, "minimum_lattice_thermal_conductivity_W_per_m_K": 0.5}, "structure": {"cell": {"a": 4.797}, "sites": [["Rb", "1a", 0, 0, 0], ["Pb", "1b", 0.5, 0.5, 0.5], ["F", "3c", 0, 0.5, 0.5]], "relaxed_in": "r²SCAN", "starting_structure": "a calculated one from the Materials Project"}, "ground_state": {"method": "r²SCAN", "program": "dft", "energy_above_hull_meV_per_atom": 68, "magnetic_order": "none"}, "notes_on_the_results": {"notes": ["The crystal is so anisotropic that its polycrystal's shear modulus, and what follows from that, is only a rough guide.", "The remaining notes are on the crystal's structure and ground state.", "The crystal lies 68 meV per atom above another structure of this formula, one built by analogy with a form of CsSnF₃, in space group Pnma."]}, "run_times": {"this_property": ["r²SCAN relaxation in a fixed cell for the elastic constants, 2 runs (5 atoms, 256 k-points, 1 step): 8 to 10 s each on 4 vCPUs (AMD EPYC)."]}}